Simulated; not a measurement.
{"formula": "Tl2Mn(H2P2O7)2·2H2O", "space_group": "P-1", "property": "dielectric response", "method": {"name": "r²SCAN+U (U = 1.7 eV on Mn) finite displacements for the vibrations and the Born charges, by forces and Berry phases, and HSE06 perturbation theory for the electronic permittivity, at 0 K, in its magnetic order", "program": "dft", "known_error": "In our tests of this method on magnetic insulators in which HSE06 gave a value, most of them with a U, the electronic permittivity was typically 5% from the measured one (12 crystals, whose mean errors reached 10%), and the static one typically 7% (15, many measured at room temperature, whose mean errors reached 21%), but no tested crystal was molecular or hydrogen-bonded."}, "notes": ["Perturbation theory here doesn't take r²SCAN with spin, so the electronic permittivity is HSE06's, on the same structure.", "Any group that turns in the real crystal, and would add to the static permittivity, is held here in one orientation.", "The indices and the reflectance, at normal incidence, hold well below the gap and above the vibrations, and the polarisability is by Clausius and Mossotti's relation. A single permittivity is a mean over directions, and the single index and the reflectance follow from the mean electronic permittivity. The principal indices are listed lowest first, and the birefringence is their spread.", "Tensors have x along a and y in the plane of a and b, and a Born tensor is that of the atom at its site's listed position, with a row for each direction of the field. An element's sites are numbered in the structure's order.", "The listed frequencies are harmonic, at Γ and transverse, with each degenerate set given once. Stability away from Γ wasn't calculated.", "The values leave out spin–orbit coupling.", "The remaining notes are on the crystal's structure and ground state.", "In our tests on oxides of divalent Mn or Ni, the gap in r²SCAN with a U was mostly too narrow, by up to 1.8 eV.", "With spin–orbit coupling a gap in r²SCAN+U is usually too narrow, so it needn't be nearer the real one than the gap without.", "r²SCAN+U can choose the wrong magnetic order, or give one to a crystal that really has none."], "caution": "Some of these results are doubtful; see the notes after them.", "structure": {"cell": {"a": 6.931, "b": 7.542, "c": 7.749, "alpha": 80.22, "beta": 72.51, "gamma": 84.37}, "sites": [["Tl", "2i", 0.3914, 0.7667, 0.2017], ["Mn", "1a", 0, 0, 0], ["H", "2i", 0.1104, 0.3254, 0.7804], ["H", "2i", 0.1249, 0.1936, 0.6383], ["H", "2i", 0.2376, 0.4542, 0.034], ["H", "2i", 0.4433, 0.2376, 0.4175], ["P", "2i", 0.1697, 0.2292, 0.2579], ["P", "2i", 0.2489, 0.6884, 0.7466], ["O", "2i", 0.0527, 0.2183, 0.7626], ["O", "2i", 0.0695, 0.7377, 0.6504], ["O", "2i", 0.2016, 0.1063, 0.1163], ["O", "2i", 0.2256, 0.4958, 0.8409], ["O", "2i", 0.2538, 0.1624, 0.4156], ["O", "2i", 0.2465, 0.8245, 0.8682], ["O", "2i", 0.2539, 0.4181, 0.1631], ["O", "2i", 0.4344, 0.7036, 0.5722]], "relaxed_in": "r²SCAN+U (U = 1.7 eV on Mn)", "starting_structure": "a calculated one from the Materials Project"}, "values": {"static_permittivity": 8.18, "electronic_permittivity": 2.55, "ionic_permittivity": 5.63, "refractive_index": 1.6, "principal_refractive_indices": [1.576, 1.597, 1.616], "birefringence": 0.039, "reflectance_below_the_gap": 0.053, "electronic_polarisability_Å3_per_formula_unit": 30.9, "static_permittivity_tensor": [[9.23, -0.4, 0.58], [-0.4, 7.82, -0.49], [0.58, -0.49, 7.48]], "electronic_permittivity_tensor": [[2.58, -0.01, 0.05], [-0.01, 2.53, 0.03], [0.05, 0.03, 2.53]], "born_charges_e": [{"site": "Tl", "mean": 1.69, "tensor": [[1.74, -0.21, 0.16], [-0.23, 1.72, -0.02], [0.19, -0.03, 1.61]]}, {"site": "Mn", "mean": 2.35, "tensor": [[2.32, -0.01, 0.23], [-0.07, 2.57, 0.21], [0.18, 0.13, 2.17]]}, {"site": "H1", "mean": 0.61, "tensor": [[0.6, 0.38, 0.14], [0.38, 0.93, 0.21], [0.11, 0.14, 0.3]]}, {"site": "H2", "mean": 0.66, "tensor": [[0.34, -0.05, -0.04], [-0.05, 0.35, 0.21], [-0.13, 0.33, 1.3]]}, {"site": "H3", "mean": 0.82, "tensor": [[0.44, -0.1, 0.32], [-0.23, 0.44, -0.57], [0.41, -0.17, 1.58]]}, {"site": "H4", "mean": 0.92, "tensor": [[1.98, 0.69, 0.06], [0.42, 0.48, 0.03], [0.06, 0.01, 0.32]]}, {"site": "P1", "mean": 3.45, "tensor": [[3.66, -0.2, -0.14], [0.05, 3.43, 0.27], [0.23, -0.18, 3.26]]}, {"site": "P2", "mean": 3.48, "tensor": [[3.47, -0.21, 0.11], [0.02, 3.64, -0.21], [-0.3, 0.1, 3.34]]}, {"site": "O1", "mean": -1.23, "tensor": [[-1.16, -0.15, -0.09], [-0.13, -1.18, -0.05], [0.02, -0.1, -1.35]]}, {"site": "O2", "mean": -1.77, "tensor": [[-3.05, 0.51, -0.03], [0.46, -1.04, -0.03], [-0.06, -0.03, -1.23]]}, {"site": "O3", "mean": -1.69, "tensor": [[-1.47, 0, -0.08], [-0.13, -2.12, -0.56], [-0.21, -0.37, -1.49]]}, {"site": "O4", "mean": -1.7, "tensor": [[-1.27, 0.14, -0.24], [-0.01, -2.23, 0.56], [-0.11, 0.39, -1.61]]}, {"site": "O5", "mean": -1.67, "tensor": [[-1.99, -0.14, -0.52], [-0.08, -1.07, -0.05], [-0.43, -0.01, -1.94]]}, {"site": "O6", "mean": -1.6, "tensor": [[-1.33, -0.03, -0.21], [0.01, -1.86, -0.57], [-0.15, -0.66, -1.62]]}, {"site": "O7", "mean": -1.54, "tensor": [[-1.07, -0.32, 0.01], [-0.25, -1.88, 0.67], [-0.09, 0.54, -1.68]]}, {"site": "O8", "mean": -1.6, "tensor": [[-2.04, -0.32, 0.43], [-0.2, -0.89, 0], [0.38, -0.01, -1.87]]}], "infrared_active_frequencies_cm-1": [38, 47, 55, 77, 83, 124, 136, 140, 153, 169, 205, 215, 248, 257, 309, 323, 345, 375, 407, 450, 470, 503, 522, 559, 575, 669, 718, 780, 811, 898, 910, 942, 965, 979, 1070, 1089, 1153, 1174, 1292, 1354, 1664, 2588, 2604, 3371, 3410], "permittivity_that_each_adds": [1.04, 0.84, 1.33, 0.1, 0.12, 0.01, 0.14, 0.0, 0.12, 0.25, 0.16, 0.04, 0.06, 0.12, 0.01, 0.15, 0.03, 0.07, 0.03, 0.04, 0.13, 0.03, 0.09, 0.03, 0.01, 0.02, 0.02, 0.04, 0.01, 0.01, 0.12, 0.02, 0.05, 0.02, 0.08, 0.02, 0.05, 0.06, 0.01, 0.01, 0.0, 0.04, 0.06, 0.01, 0.01], "other_optical_frequencies_cm-1": [29, 36, 45, 54, 83, 91, 105, 113, 136, 144, 165, 194, 228, 235, 296, 305, 338, 380, 405, 451, 467, 498, 527, 545, 577, 669, 718, 791, 805, 894, 917, 957, 964, 989, 1063, 1095, 1158, 1189, 1288, 1354, 1667, 2530, 2623, 3370, 3409], "highest_polar_longitudinal_frequency_cm-1": 3441}, "ground_state": {"method": "r²SCAN+U", "program": "dft", "energy_above_hull_meV_per_atom": 0, "magnetic_order": "ferromagnetic", "kind_of_order_is_decided_in_this_method": false}, "notes_on_the_results": {"notes": ["Of the 5.63 that the ions add to the mean permittivity, 1.33 comes from the vibration at 55 cm⁻¹ (kinetic energy 48% Tl, 35% O and 16% P), 1.04 from that at 38 cm⁻¹ (51% Tl, 28% O and 14% P) and 0.84 from that at 47 cm⁻¹ (46% Tl, 33% O and 11% P). The polar vibrations' mean frequency, weighted by what each adds and taken over inverse squares, is 59 cm⁻¹.", "The lowest optical vibration's kinetic energy is 98% Tl, and the highest one's 92% H.", "A proton lies in a short hydrogen bond, which harmonic vibrations describe poorly.", "The structure's symmetry forbids piezoelectricity.", "For comparison, the crystal was relaxed again and calculated wholly in PBEsol, with a U of 3.9 eV on Mn. Its volume there is 1.1% larger. Its gap on the k-mesh is then 4.16 eV. That gives a mean electronic permittivity of 2.74 and a static one of 8.34, with the lowest vibration at 28 cm⁻¹. That relaxation, and any run in PBEsol with phonons or Berry phases, count in this record's times, but not in its values.", "The remaining notes are on the crystal's structure and ground state.", "The magnetic order is undecided, since the lowest states are too close to rank with confidence."]}, "run_times": {"this_property": ["r²SCAN+U finite-difference Γ-point phonons with their ground state (31 atoms, 36 k-points, spin-polarised): 18 min on 16 vCPUs (AMD EPYC).", "r²SCAN+U single point with Berry-phase polarisation, 94 runs (31 atoms, 36 k-points, spin-polarised): 10 to 40 s each on 16 vCPUs, summing to 30 min.", "HSE06 single point (31 atoms, 8 k-points, spin-polarised): 19 s on 16 vCPUs (AMD EPYC).", "HSE06 DFPT permittivity and Born charges with their ground state (31 atoms, 8 k-points, further k-points of its own for the field's response, spin-polarised): 3.7 min on 32 vCPUs (AMD EPYC).", "PBEsol+U single point (31 atoms, 36 k-points, spin-polarised): 12 s on 16 vCPUs (AMD EPYC).", "PBEsol+U relaxation, 2 runs (31 atoms, spin-polarised): 31 s (120 k-points, 2 steps) and 42 s (36 k-points, 14 steps) on 16 vCPUs (AMD EPYC).", "PBEsol+U single point with band energies, 4 runs (31 atoms, 120 k-points, spin-polarised): from 27 s (bands at 15 k-points) to 46 s (bands at 107 k-points) on 16 vCPUs (AMD EPYC), summing to 2.5 min.", "PBEsol+U DFPT Γ-point phonons, permittivity and Born charges with their ground state (31 atoms, 36 k-points, further k-points of its own for the field's response, spin-polarised): 3.0 min on 16 vCPUs (AMD EPYC).", "Together these used 17 vCPU-hours."]}}